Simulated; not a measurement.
{"formula": "KCuCrCl6", "space_group": "C2", "property": "electric field gradients and quadrupole couplings", "method": {"name": "r²SCAN+U+rVV10 (U = 3 eV on Cu and 1 eV on Cr)", "program": "dft", "known_error": "In our tests on 74 crystals, none a known magnet or with a U, 83 quadrupole couplings lay typically 10% from the measured ones, but small ones can be far off, and in four salts with nearly degenerate d orbitals Fe's Mössbauer splittings were mostly 1.6 to 3 times too large."}, "notes": ["The gradients are for atoms at rest. Vzz is the tensor's principal value of largest size. A coupling is the size of eQVzz/h, for the isotope's tabulated quadrupole moment Q (Stone, IAEA, INDC(NDS)-0833, 2021). A site's number counts its element's sites in the structure's order.", "The gradients are those of the magnetic state, whose order, uneven filling of the orbitals or slight distortion can give a site a gradient or an asymmetry that the structure's symmetry forbids. Where it makes a site's atoms differ, the largest is given. An NQR line leaves out the hyperfine field of that order, which would split it.", "The remaining notes are on the crystal's structure and ground state.", "In our tests on five chlorides and bromides, the gap in r²SCAN with a U was up to 1.5 eV too narrow.", "r²SCAN+U+rVV10 can choose the wrong magnetic order, or give one to a crystal that really has none.", "With a U, an order of the d orbitals can distort a crystal far more than it really does."], "caution": "The crystal's structure or ground state is in some doubt; see the notes after the results.", "values": {"sites": {"K": {"Vzz_1e21_V_per_m2": -1.36, "asymmetry": 0.03, "isotope": "39K", "quadrupole_coupling_size_MHz": 1.98, "highest_NQR_line_MHz": 0.989}, "Cu": {"Vzz_1e21_V_per_m2": -18.7, "asymmetry": 0.02, "Vzz_axis": "at 85° to its shortest bond (to Cl)", "isotope": "63Cu", "quadrupole_coupling_size_MHz": 99.3, "highest_NQR_line_MHz": 49.6}, "Cr": {"Vzz_1e21_V_per_m2": 1.66, "asymmetry": 0.02, "isotope": "53Cr", "quadrupole_coupling_size_MHz": 6.03, "highest_NQR_line_MHz": 3.02}, "Cl1": {"Vzz_1e21_V_per_m2": -12.2, "asymmetry": 0.42, "isotope": "35Cl", "quadrupole_coupling_size_MHz": 24.0, "highest_NQR_line_MHz": 12.3}, "Cl2": {"Vzz_1e21_V_per_m2": 11.7, "asymmetry": 0.36, "isotope": "35Cl", "quadrupole_coupling_size_MHz": 23.1, "highest_NQR_line_MHz": 11.8}, "Cl3": {"Vzz_1e21_V_per_m2": -13.6, "asymmetry": 0.53, "isotope": "35Cl", "quadrupole_coupling_size_MHz": 26.9, "highest_NQR_line_MHz": 14.1}}}, "structure": {"cell": {"a": 6.387, "b": 10.41, "c": 6.828, "beta": 92.82}, "sites": [["K", "2a", 0, 0, 0], ["Cu", "2b", 0, 0.3178, 0.5], ["Cr", "2b", 0, 0.6542, 0.5], ["Cl", "4c", 0.1263, 0.4817, 0.7016], ["Cl", "4c", 0.1626, 0.7979, 0.7169], ["Cl", "4c", 0.1903, 0.1633, 0.6781]], "relaxed_in": "r²SCAN+U+rVV10 (U = 3 eV on Cu and 1 eV on Cr)", "starting_structure": "a calculated one from the Alexandria database"}, "ground_state": {"method": "r²SCAN+U+rVV10", "program": "dft", "energy_above_hull_meV_per_atom": 35, "magnetic_order": "antiferromagnetic", "kind_of_order_is_decided_in_this_method": false}, "notes_on_the_results": {"notes": ["By Löwdin's projections, Cu's d orbitals hold 9.40 electrons, and dxy + dx²−y² − (dxz + dyz)/2 − dz² is −0.57, with z along the axis of Vzz. These counts move charge from anions to cations, so they compare only between sites with like neighbours, and to about 0.03 electron. A positive imbalance makes Vzz more positive, but uneven p orbitals, which aren't counted, often outweigh it.", "The remaining notes are on the crystal's structure and ground state.", "The crystal's relaxation began in space group P312 with 9 atoms in the primitive cell, and didn't keep that symmetry.", "The magnetic order is undecided, since the lowest states are too close to rank with confidence.", "The electrons with a U may settle in several states, and this is the lowest that a search found in this cell."]}, "run_times": {"this_property": ["r²SCAN+U+rVV10 single point with electric field gradients (18 atoms, 96 k-points, spin-polarised): 40 s on 16 vCPUs (AMD EPYC).", "r²SCAN+U+rVV10 single point (18 atoms, 96 k-points, spin-polarised): 1.9 min on 16 vCPUs (Intel Xeon).", "Together these used 41 vCPU-minutes."]}}